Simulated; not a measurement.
{"formula": "Y2Au5Si3", "space_group": "Cmc2_1", "property": "electric field gradients and quadrupole couplings", "method": {"name": "r²SCAN", "program": "dft", "known_error": "These runs use's own PAW data, which differ from the ground state's."}, "notes": ["The gradients are for atoms at rest. Vzz is the tensor's principal value of largest size. A coupling is the size of eQVzz/h, for the isotope's tabulated quadrupole moment Q (Stone, IAEA, INDC(NDS)-0833, 2021). A site's number counts its element's sites in the structure's order.", "Spin–orbit coupling is left out, which can move the gradients at and beside Au. In our tests it moved some heavy elements' by next to nothing, and Bi's in Bi₂Se₃ by over half."], "caution": "Some of these results are doubtful; see the notes after them.", "structure": {"cell": {"a": 4.329, "b": 24.344, "c": 7.084}, "sites": [["Y", "4a", 0, 0.0203, 0], ["Y", "4a", 0, 0.3251, 0.0212], ["Au", "4a", 0, 0.1007, 0.3395], ["Au", "4a", 0, 0.1928, 0.8538], ["Au", "4a", 0, 0.2193, 0.2534], ["Au", "4a", 0, 0.3772, 0.5468], ["Au", "4a", 0, 0.4475, 0.1977], ["Si", "4a", 0, 0.1048, 0.6916], ["Si", "4a", 0, 0.2716, 0.5572], ["Si", "4a", 0, 0.4524, 0.7919]], "relaxed_in": "r²SCAN", "starting_structure": "a calculated one from the Alexandria database"}, "values": {"sites": {"Y1": {"Vzz_1e21_V_per_m2": -2.83, "asymmetry": 0.73}, "Y2": {"Vzz_1e21_V_per_m2": 4.15, "asymmetry": 0.7}, "Au1": {"Vzz_1e21_V_per_m2": -24.0, "asymmetry": 0.69, "Vzz_axis": "at 52° to its shortest bond (to Si)", "isotope": "197Au", "quadrupole_coupling_size_MHz": 317, "highest_NQR_line_MHz": 170}, "Au2": {"Vzz_1e21_V_per_m2": -16.2, "asymmetry": 0.08, "Vzz_axis": "at 20° to its shortest bond (to Si)", "isotope": "197Au", "quadrupole_coupling_size_MHz": 214, "highest_NQR_line_MHz": 107}, "Au3": {"Vzz_1e21_V_per_m2": -15.7, "asymmetry": 0.73, "Vzz_axis": "at 40° to its shortest bond (to Si)", "isotope": "197Au", "quadrupole_coupling_size_MHz": 207, "highest_NQR_line_MHz": 112}, "Au4": {"Vzz_1e21_V_per_m2": -19.8, "asymmetry": 0.26, "Vzz_axis": "at 29° to its shortest bond (to Si)", "isotope": "197Au", "quadrupole_coupling_size_MHz": 262, "highest_NQR_line_MHz": 133}, "Au5": {"Vzz_1e21_V_per_m2": 22.3, "asymmetry": 0.11, "Vzz_axis": "along c", "isotope": "197Au", "quadrupole_coupling_size_MHz": 294, "highest_NQR_line_MHz": 148}, "Si1": {"Vzz_1e21_V_per_m2": -2.77, "asymmetry": 0.84}, "Si2": {"Vzz_1e21_V_per_m2": 2.49, "asymmetry": 0.47}, "Si3": {"Vzz_1e21_V_per_m2": 1.97, "asymmetry": 0.81}}}, "ground_state": {"method": "r²SCAN", "program": "dft", "energy_above_hull_meV_per_atom": 44, "magnetic_order": "none"}, "notes_on_the_results": {"notes": ["By Löwdin's projections in the DFT code, Au1's d orbitals hold 9.58 electrons, and dxy + dx²−y² − (dxz + dyz)/2 − dz² is +0.04, with z along the axis of Vzz; Au4's d orbitals hold 9.66 electrons, and dxy + dx²−y² − (dxz + dyz)/2 − dz² is +0.11, with z along the axis of Vzz; Au5's d orbitals hold 9.52 electrons, and dxy + dx²−y² − (dxz + dyz)/2 − dz² is −0.05, with z along the axis of Vzz. These counts move charge from anions to cations, so they compare only between sites with like neighbours, and to about 0.03 electron. A positive imbalance makes Vzz more positive, but uneven p orbitals, which aren't counted, often outweigh it.", "The gradient at Au1, Au2, Au3, Au4 and Au5 is less sure than the known error says. Those of linear gold(I) were 11 to 38% too small, and those of square-planar gold(III) up to 1.9 mm/s off, most of all where the measured one is near zero.", "At Y1, Y2, Si1, Si2 and Si3, a coarser mesh of k-points may change the gradient by up to a quarter, or by 0.04 × 10²¹ V/m² where it is small.", "Where the asymmetry is near 1, Vzz's sign and axis say little."]}, "run_times": {"this_property": ["r²SCAN single point with electric field gradients (20 atoms, 560 k-points): 4.7 min on 4 vCPUs (Intel Xeon).", "r²SCAN single point with electric field gradients on a coarser k-mesh as a check (20 atoms, 288 k-points): 3.8 min on 4 vCPUs (Intel Xeon).", "r²SCAN single point (20 atoms, 288 k-points): 63 s on 16 vCPUs (Intel Xeon).", "Together these used 51 vCPU-minutes."]}}